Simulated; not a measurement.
{"material": "amorphous Sc₀.₆Zr₀.₄O₁.₇ on monolayer MoS₂", "family": "amorphous insulators on monolayer channels", "design": {"channel": "MoS2", "host": "Sc", "guest": "Zr", "share": 0.4, "nitrogen": 0}, "what": "one periodic stack of amorphous Sc₀.₆Zr₀.₄O₁.₇ and monolayer MoS₂, with two interfaces", "formula": "Mo12Sc26Zr17H8O77S24", "method": "A stack is periodic, with one perfect trigonal prismatic sheet of 12 formula units between the two faces of a film of the insulator. The film was melted and quenched alone by the learned potential PET-MAD, with every mass set to 25 u, and four hydrogens on each face, which extra anions balance (two H₂O in an oxide). Restraints kept it within 21 Å, the anions apart, and each hydrogen on an anion near its face. That potential, with D3's dispersion, laid the sheet on the film and set the stack's height. Then r²SCAN+rVV10 relaxed its atoms for up to about eight steps at Γ, and r²SCAN at one other k-point lined up the sheet and the film's middle by the potentials at their atoms. The insulator's edges are medians over 6 cells of the glass alone, which PET-MAD quenched and r²SCAN relaxed. They are from PBE0 with 1/ε∞ of exact exchange, in one snapshot of PET-MAD's zero-point and 300 K vibrations. The sheet is cut from the 2H crystal, as r²SCAN+rVV10 relaxes that. Its edges are the free sheet's in HSE06, each moved as spin–orbit coupling moves r²SCAN's. The code is our DFT code, but for the crystal, the spin–orbit shifts and the glass's ε∞, which are VASP's.", "check_against_measurements": {"summary": "This method failed its check, against 20 barriers for holes by photoemission on MoS₂ and WS₂ of one or more layers. A change of insulator was 1.31 eV off (root mean square), where 0.5 was allowed and predicting no change gives 1.28. The values were 1.0 eV off, and the worst, one each of TiO₂ and ZnO, 2.5 eV. Three changes of channel on silica were 0.95 eV off, against 0.57. Six conduction edges by internal photoemission were from 0.4 eV too low to 1.4 eV too high. These figures are from before hydrogen was tethered to the anions in the melt. The channel's gap, which the barrier for electrons subtracts, is unchecked, as are the density, the permittivity and the bonds.", "properties": {}}, "caveats": ["The barriers rest on the dipoles of the film's faces, which the potential and the assumed amount of hydrogen set, and the standard errors leave that out. The potential feels no long-range field, and nothing keeps a film unpolarised. So a stack's barriers are for the film's middle, between faces whose own can differ by 2 eV. An insulator that is grown on a sheet may meet it quite differently, and its screening of the sheet's gap isn't included.", "A stack has a gap if r²SCAN gives it over 0.3 eV at its one k-point. The others are averaged in, and the mean is unsound if they are the majority.", "By our own rule, a cell is partly crystallised if its cations' strongest Bragg peak is over half a perfect crystal's. Glassy ones have 0.15 to 0.4 of it, and some lie between.", "The hybrid's gaps of these glasses can miss those of real films by about 2 eV either way. Silica's is 9.9 eV against a measured 8.9 (Afanas'ev and Stesmans, 2000).", "The quick quench leaves defects in some films, such as molecules of water, or silicon with under four anions."], "this_stack": {"electron_barrier_ev": 2.546, "hole_barrier_ev": 1.002, "r2scan_gap_at_one_k_point_ev": 2.083}, "mean_of_all_stacks": {"electron_barrier_ev": 2.392, "hole_barrier_ev": 1.156, "percent_with_a_gap": 100.0}, "partly_crystallised": false, "strongest_bragg_peak_of_the_cations": 0.248, "closest_pair_across_without_hydrogen": {"atoms": "S–O", "angstrom": 3.1}, "hydrogens_on_no_anion": 0, "oxygens_with_two_or_more_hydrogens": 0, "quench_ps": 14.4, "structure_from_learned_potential": {"lattice_angstrom": [[11.0, 0.0, 0.0], [-5.5, 9.526, 0.0], [0.0, 0.0, 23.02]], "sites_fractional": [["Mo", 0.1603, 0.6668, 0.0651], ["S", 0.8267, 0.3325, 0.9984], ["S", 0.827, 0.3314, 0.1334], ["Mo", 0.3278, 0.9996, 0.0639], ["S", 0.9929, 0.6655, 0.998], ["S", 0.9954, 0.6685, 0.1334], ["Mo", 0.1606, 0.1663, 0.0636], ["S", 0.8256, 0.8318, 0.9978], ["S", 0.8282, 0.8348, 0.1331], ["Mo", 0.3271, 0.501, 0.0651], ["S", 0.993, 0.1659, 0.9968], ["S", 0.9948, 0.1653, 0.1311], ["Mo", 0.4935, 0.8332, 0.0654], ["S", 0.1602, 0.5001, 0.9975], ["S", 0.1594, 0.4999, 0.1326], ["Mo", 0.4936, 0.3322, 0.0657], ["S", 0.1603, 0.999, 0.9963], ["S", 0.1626, 0.0017, 0.1307], ["Mo", 0.6606, 0.6675, 0.0664], ["S", 0.3289, 0.3346, 0.9974], ["S", 0.3253, 0.334, 0.1318], ["Mo", 0.8265, 0.9991, 0.0648], ["S", 0.4951, 0.6674, 0.9981], ["S", 0.493, 0.6672, 0.1334], ["Mo", 0.6601, 0.1655, 0.0652], ["S", 0.3273, 0.8319, 0.9973], ["S", 0.3262, 0.8336, 0.1323], ["Mo", 0.8275, 0.4995, 0.0665], ["S", 0.4952, 0.1674, 0.9972], ["S", 0.4933, 0.1644, 0.1322], ["Mo", 0.9937, 0.8333, 0.0649], ["S", 0.6605, 0.5008, 0.9994], ["S", 0.6599, 0.4998, 0.1339], ["Mo", 0.9935, 0.3322, 0.065], ["S", 0.6596, 0.9992, 0.9976], ["S", 0.6607, 1.0, 0.1329], ["O", 0.6285, 0.2274, 0.2804], ["Sc", 0.9113, 0.6801, 0.7383], ["O", 0.5613, 0.8191, 0.5212], ["O", 0.7825, 0.0789, 0.4675], ["O", 0.5733, 0.7342, 0.4069], ["O", 0.5641, 0.281, 0.7836], ["O", 0.193, 0.595, 0.483], ["O", 0.5119, 0.7486, 0.6806], ["O", 0.9168, 0.45, 0.4088], ["O", 0.8956, 0.1804, 0.5686], ["Sc", 0.5463, 0.6302, 0.5339], ["Zr", 0.5507, 0.0444, 0.3285], ["Sc", 0.4476, 0.0685, 0.7493], ["O", 0.9395, 0.4441, 0.2906], ["Sc", 0.118, 0.6075, 0.4006], ["O", 0.4841, 0.4293, 0.5748], ["O", 0.7405, 0.1995, 0.3731], ["O", 0.551, 0.6387, 0.2853], ["O", 0.8027, 0.199, 0.8135], ["Sc", 0.1637, 0.1457, 0.7524], ["O", 0.3848, 0.8853, 0.2755], ["O", 0.6345, 0.3352, 0.4282], ["O", 0.8841, 0.6088, 0.557], ["Zr", 0.0366, 0.068, 0.3121], ["Zr", 0.3516, 0.2636, 0.6327], ["O", 0.3706, 0.4836, 0.4817], ["O", 0.9623, 0.9942, 0.5708], ["Zr", 0.5439, 0.9426, 0.6448], ["Sc", 0.4187, 0.7802, 0.4541], ["O", 0.6167, 0.0877, 0.7057], ["Sc", 0.3716, 0.0061, 0.5579], ["O", 0.1858, 0.5274, 0.7195], ["O", 0.1117, 0.5358, 0.5985], ["Zr", 0.1617, 0.9139, 0.6673], ["O", 0.1162, 0.9795, 0.256], ["Zr", 0.8077, 0.4968, 0.4746], ["O", 0.9828, 0.1162, 0.7301], ["O", 0.8147, 0.4305, 0.6418], ["O", 0.1279, 0.8651, 0.5815], ["O", 0.3207, 0.3362, 0.7234], ["O", 0.1165, 0.4184, 0.377], ["O", 0.7077, 0.8873, 0.7589], ["Sc", 0.26, 0.3657, 0.4096], ["O", 0.284, 0.5224, 0.2675], ["Zr", 0.4023, 0.4243, 0.2815], ["O", 0.0875, 0.9555, 0.4776], ["O", 0.0853, 0.7415, 0.3493], ["Zr", 0.6461, 0.629, 0.3616], ["O", 0.9013, 0.2608, 0.6717], ["Zr", 0.7376, 0.9412, 0.3987], ["O", 0.3458, 0.8267, 0.6047], ["O", 0.1765, 0.286, 0.5924], ["Sc", 0.2997, 0.6513, 0.6479], ["O", 0.1582, 0.1001, 0.6635], ["O", 0.2394, 0.0099, 0.7572], ["O", 0.4129, 0.2611, 0.2447], ["O", 0.3035, 0.6487, 0.818], ["Sc", 0.1294, 0.6985, 0.5387], ["Sc", 0.9383, 0.2721, 0.4278], ["O", 0.1997, 0.2683, 0.3156], ["O", 0.3141, 0.1615, 0.5551], ["O", 0.7444, 0.9688, 0.6392], ["Sc", 0.6906, 0.501, 0.6099], ["O", 0.322, 0.7052, 0.3747], ["O", 0.4571, 0.125, 0.4846], ["Sc", 0.131, 0.1369, 0.5172], ["Sc", 0.4285, 0.7285, 0.3017], ["O", 0.6559, 0.4797, 0.2927], ["Zr", 0.7772, 0.3976, 0.3389], ["O", 0.7875, 0.4574, 0.8803], ["Sc", 0.6447, 0.1621, 0.4586], ["O", 0.125, 0.9886, 0.3677], ["Zr", 0.4841, 0.3329, 0.4944], ["O", 0.2933, 0.8643, 0.4888], ["O", 0.8442, 0.3301, 0.5009], ["O", 0.0037, 0.6924, 0.4666], ["O", 0.182, 0.2776, 0.8247], ["O", 0.5416, 0.3539, 0.6691], ["O", 0.6431, 0.5448, 0.483], ["O", 0.2942, 0.2178, 0.447], ["O", 0.5457, 0.969, 0.4157], ["O", 0.9605, 0.1785, 0.2591], ["Sc", 0.2774, 0.0251, 0.4352], ["O", 0.4845, 0.5817, 0.7799], ["Sc", 0.9896, 0.1419, 0.6376], ["O", 0.6005, 0.0743, 0.5732], ["Sc", 0.0841, 0.3859, 0.291], ["Sc", 0.1825, 0.6932, 0.7703], ["Zr", 0.2045, 0.4514, 0.5395], ["O", 0.0838, 0.7026, 0.6924], ["O", 0.803, 0.5932, 0.3869], ["O", 0.1019, 0.2867, 0.4769], ["Sc", 0.8004, 0.1008, 0.7411], ["O", 0.3718, 0.5825, 0.5869], ["Sc", 0.2768, 0.4665, 0.7815], ["O", 0.4477, 0.4444, 0.3662], ["Sc", 0.9893, 0.4664, 0.6798], ["Sc", 0.7379, 0.796, 0.6776], ["O", 0.831, 0.8398, 0.3499], ["Zr", 0.2155, 0.9075, 0.304], ["Sc", 0.536, 0.4369, 0.7432], ["O", 0.7122, 0.6063, 0.712], ["O", 0.8173, 0.8455, 0.4731], ["O", 0.9484, 0.8464, 0.6908], ["O", 0.376, 0.0645, 0.6519], ["Zr", 0.7812, 0.2688, 0.5873], ["Zr", 0.7643, 0.3503, 0.8113], ["O", 0.5065, 0.9636, 0.8148], ["O", 0.6537, 0.3463, 0.5473], ["O", 0.9391, 0.1093, 0.379], ["Sc", 0.9657, 0.8068, 0.4027], ["O", 0.6326, 0.921, 0.317], ["O", 0.7245, 0.7154, 0.5923], ["O", 0.374, 0.0427, 0.3576], ["Zr", 0.5008, 0.7799, 0.7718], ["O", 0.9157, 0.4951, 0.7608], ["O", 0.0527, 0.7614, 0.8077], ["O", 0.3629, 0.8369, 0.727], ["Sc", 0.7666, 0.9746, 0.5411], ["Zr", 0.9261, 0.8097, 0.536], ["H", 0.5575, 0.2439, 0.2614], ["H", 0.3291, 0.1821, 0.2291], ["H", 0.6964, 0.5228, 0.2559], ["H", 0.8655, 0.1424, 0.246], ["H", 0.8114, 0.5067, 0.9166], ["H", 0.5791, 0.0176, 0.8428], ["H", 0.1117, 0.8633, 0.8052], ["H", 0.115, 0.2504, 0.8559]]}, "structure_after_r2scan": {"lattice_angstrom": [[11.0, 0.0, 0.0], [-5.5, 9.526, 0.0], [0.0, 0.0, 23.02]], "sites_fractional": [["Mo", 0.1346, 0.6669, 0.05], ["S", 0.801, 0.3332, 0.9826], ["S", 0.8012, 0.333, 0.1182], ["Mo", 0.3011, 0.0001, 0.0495], ["S", 0.9674, 0.6666, 0.9826], ["S", 0.9681, 0.6676, 0.1179], ["Mo", 0.1346, 0.167, 0.0493], ["S", 0.8002, 0.8326, 0.9821], ["S", 0.8021, 0.8348, 0.118], ["Mo", 0.3011, 0.5006, 0.0502], ["S", 0.9678, 0.1672, 0.9815], ["S", 0.9677, 0.1663, 0.1169], ["Mo", 0.4676, 0.8336, 0.0501], ["S", 0.1347, 0.5004, 0.982], ["S", 0.1342, 0.5001, 0.118], ["Mo", 0.4676, 0.3335, 0.0507], ["S", 0.1345, 0.0001, 0.9815], ["S", 0.1349, 0.0009, 0.1171], ["Mo", 0.6343, 0.6671, 0.0508], ["S", 0.3023, 0.3346, 0.9822], ["S", 0.2997, 0.3331, 0.1178], ["Mo", 0.8009, 0.0001, 0.0495], ["S", 0.4683, 0.6671, 0.9824], ["S", 0.4673, 0.6672, 0.1184], ["Mo", 0.6344, 0.1666, 0.0501], ["S", 0.3012, 0.8332, 0.9819], ["S", 0.3008, 0.8339, 0.1178], ["Mo", 0.8006, 0.4999, 0.0505], ["S", 0.4684, 0.1678, 0.9821], ["S", 0.4674, 0.1658, 0.1178], ["Mo", 0.9679, 0.8341, 0.0498], ["S", 0.6333, 0.5004, 0.9832], ["S", 0.6342, 0.5001, 0.1187], ["Mo", 0.968, 0.3336, 0.0499], ["S", 0.6338, 0.9999, 0.982], ["S", 0.6349, 0.0002, 0.1179], ["O", 0.6316, 0.2381, 0.2846], ["Sc", 0.9158, 0.6695, 0.7459], ["O", 0.5788, 0.8325, 0.5431], ["O", 0.7872, 0.0735, 0.4668], ["O", 0.5852, 0.7498, 0.4268], ["O", 0.571, 0.2655, 0.7814], ["O", 0.2071, 0.5978, 0.4888], ["O", 0.5165, 0.7412, 0.683], ["O", 0.9265, 0.4511, 0.4138], ["O", 0.9028, 0.1764, 0.5711], ["Sc", 0.5552, 0.6312, 0.5416], ["Zr", 0.5531, 0.0542, 0.3317], ["Sc", 0.4529, 0.0523, 0.7449], ["O", 0.9479, 0.4479, 0.2963], ["Sc", 0.1263, 0.612, 0.4082], ["O", 0.4948, 0.4327, 0.5789], ["O", 0.7457, 0.2001, 0.3757], ["O", 0.5566, 0.6483, 0.3075], ["O", 0.797, 0.186, 0.8159], ["Sc", 0.1644, 0.1348, 0.7581], ["O", 0.3862, 0.8908, 0.2791], ["O", 0.644, 0.3357, 0.4315], ["O", 0.8937, 0.6021, 0.5624], ["Zr", 0.0608, 0.0883, 0.3123], ["Zr", 0.3523, 0.2584, 0.6386], ["O", 0.3764, 0.4783, 0.4887], ["O", 0.9793, 0.9947, 0.5749], ["Zr", 0.5651, 0.9194, 0.6307], ["Sc", 0.4279, 0.7873, 0.4596], ["O", 0.6105, 0.0516, 0.699], ["Sc", 0.3772, 0.0093, 0.5639], ["O", 0.1889, 0.516, 0.7249], ["O", 0.116, 0.5312, 0.6038], ["Zr", 0.1643, 0.9072, 0.6748], ["O", 0.1313, 0.9921, 0.2563], ["Zr", 0.8168, 0.4956, 0.48], ["O", 0.9859, 0.1139, 0.7355], ["O", 0.8173, 0.4218, 0.6473], ["O", 0.1382, 0.8634, 0.5871], ["O", 0.3243, 0.3254, 0.7292], ["O", 0.126, 0.4228, 0.3818], ["O", 0.7124, 0.876, 0.7623], ["Sc", 0.2647, 0.3665, 0.4169], ["O", 0.2994, 0.5325, 0.2707], ["Zr", 0.4234, 0.4401, 0.2919], ["O", 0.0984, 0.9547, 0.481], ["O", 0.0976, 0.7489, 0.3571], ["Zr", 0.6471, 0.623, 0.3871], ["O", 0.8994, 0.2504, 0.6742], ["Zr", 0.7403, 0.9478, 0.394], ["O", 0.3516, 0.8237, 0.6089], ["O", 0.1833, 0.284, 0.5976], ["Sc", 0.3015, 0.6498, 0.6557], ["O", 0.1585, 0.0933, 0.669], ["O", 0.2441, 0.0, 0.7601], ["O", 0.4307, 0.2954, 0.2384], ["O", 0.31, 0.6387, 0.8236], ["Sc", 0.1421, 0.6976, 0.5453], ["Sc", 0.9435, 0.2714, 0.4304], ["O", 0.2189, 0.2822, 0.321], ["O", 0.322, 0.1639, 0.5595], ["O", 0.7691, 0.9614, 0.6424], ["Sc", 0.6971, 0.4973, 0.6165], ["O", 0.3322, 0.7087, 0.3814], ["O", 0.4617, 0.1277, 0.4884], ["Sc", 0.1417, 0.1364, 0.5212], ["Sc", 0.4309, 0.7335, 0.3062], ["O", 0.6601, 0.4888, 0.303], ["Zr", 0.7849, 0.4032, 0.345], ["O", 0.7719, 0.4808, 0.8693], ["Sc", 0.649, 0.162, 0.4645], ["O", 0.1258, 0.9922, 0.3694], ["Zr", 0.4896, 0.3347, 0.4986], ["O", 0.3031, 0.8668, 0.494], ["O", 0.8484, 0.3242, 0.5033], ["O", 0.0161, 0.6934, 0.4733], ["O", 0.19, 0.2681, 0.8311], ["O", 0.5443, 0.3506, 0.6726], ["O", 0.6451, 0.5479, 0.481], ["O", 0.2971, 0.2147, 0.4515], ["O", 0.5445, 0.9739, 0.4181], ["O", 0.9915, 0.2002, 0.2551], ["Sc", 0.2859, 0.0254, 0.4386], ["O", 0.49, 0.5746, 0.7816], ["Sc", 0.9937, 0.1342, 0.6423], ["O", 0.6045, 0.0829, 0.5729], ["Sc", 0.0993, 0.3986, 0.2954], ["Sc", 0.1812, 0.6763, 0.7781], ["Zr", 0.2102, 0.4484, 0.5461], ["O", 0.0842, 0.6922, 0.6977], ["O", 0.8174, 0.5959, 0.3949], ["O", 0.1052, 0.2841, 0.4812], ["Sc", 0.797, 0.0873, 0.7416], ["O", 0.3769, 0.5841, 0.5919], ["Sc", 0.2831, 0.4575, 0.787], ["O", 0.4556, 0.4382, 0.3782], ["Sc", 0.9925, 0.4563, 0.6845], ["Sc", 0.7466, 0.7867, 0.6851], ["O", 0.8217, 0.8271, 0.3626], ["Zr", 0.2185, 0.9109, 0.3071], ["Sc", 0.54, 0.428, 0.7479], ["O", 0.7198, 0.5954, 0.7167], ["O", 0.8289, 0.838, 0.4834], ["O", 0.9544, 0.8394, 0.6997], ["O", 0.3748, 0.0647, 0.6561], ["Zr", 0.7876, 0.2656, 0.5906], ["Zr", 0.7638, 0.3408, 0.8131], ["O", 0.5208, 0.9607, 0.814], ["O", 0.6638, 0.3523, 0.549], ["O", 0.9441, 0.1137, 0.375], ["Sc", 0.9736, 0.8121, 0.4097], ["O", 0.6318, 0.9259, 0.3182], ["O", 0.7338, 0.7054, 0.5985], ["O", 0.3772, 0.0531, 0.3585], ["Zr", 0.5035, 0.7738, 0.7732], ["O", 0.9245, 0.4843, 0.7661], ["O", 0.0552, 0.7499, 0.816], ["O", 0.3514, 0.8156, 0.7334], ["Sc", 0.7936, 0.9751, 0.5388], ["Zr", 0.9406, 0.8047, 0.5437], ["H", 0.5686, 0.2622, 0.2634], ["H", 0.3435, 0.2118, 0.2284], ["H", 0.7121, 0.5576, 0.2735], ["H", 0.8974, 0.1691, 0.2421], ["H", 0.8358, 0.5517, 0.8958], ["H", 0.6075, 0.025, 0.8337], ["H", 0.1153, 0.8516, 0.8154], ["H", 0.1219, 0.2405, 0.8618]]}, "definitions": "The barrier for holes is the channel's valence edge less the insulator's, and that for electrons is the insulator's conduction edge less the channel's. By our own rule, the glass's valence edge passes over one filled level for every 20 anions, which in oxides usually puts it 0.2 to 0.7 eV under the highest, and with nitrogen can put it further. Its conduction edge passes over up to as many empty levels that are spread over fewer than ten atoms.", "run_times": ["r²SCAN and HSE06 on the channel in our DFT code, 2 runs (3 to 12 atoms): 8 to 30 s each on 16 vCPUs (AMD EPYC, Intel Xeon).", "melt, quench and vibrations of the glass with PET-MAD, 6 runs (108 atoms): 1,836 to 2,384 s each on 4 vCPUs (AMD EPYC).", "r²SCAN relaxation of the glass in our DFT code, 6 runs (108 atoms): 117 to 609 s each on 16 vCPUs (AMD EPYC, Intel Xeon).", "levels of the glass in our DFT code, once with HSE06 and twice with dielectric-dependent PBE0, 6 runs (108 atoms): 247 to 283 s each on 16 vCPUs (AMD EPYC).", "melt and quench of the film with PET-MAD, 16 runs (128 atoms): 1,323 to 2,330 s each on 4 vCPUs (AMD EPYC).", "relaxation of the sheet on the film with PET-MAD and D3, 16 runs (164 atoms): 304 to 668 s each on 4 vCPUs (AMD EPYC).", "r²SCAN+rVV10 relaxation of the stack in our DFT code, 16 runs (164 atoms): 57 to 151 s each on 16 vCPUs (AMD EPYC, Intel Xeon)."]}